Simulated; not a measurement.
{"formula": "GaVO4", "space_group": "I-4", "property": "relaxed structure and formation energy", "method": {"name": "r²SCAN", "program": "dft", "known_error": "On oxides and halides in our tests, it missed measured formation enthalpies by 0.07 eV per atom and volumes by 1% on average. Its competing phases and elements may have used one too. Put on one zero, their energies agreed within 0.13 meV per atom in nine of ten, but about one magnetic run in fifty ended in another state."}, "notes": ["A learned potential took the relaxation's first steps, and DFT finished it. No distortion of lower symmetry was looked for, except any that an order of spins or orbitals brings, so the crystal may be unstable against one.", "The hull is built from a list of measured and predicted phases of these elements, in the same method. Most of those were relaxed by a learned potential and then loosely by DFT, which in a few left the potential's cell as it was.", "In our tests the cohesive energies of 22 transition metals missed by 0.4 eV per atom on average, and a compound carries its elements' errors in proportion.", "The formation energy is relative to α-Ga, bcc V and O₂ molecules.", "In our tests on thirteen oxides of pentavalent V, the gap in r²SCAN was from 13% narrower than the measured one to 30% wider, and more often wider."], "values": {"formation_energy_eV_per_atom": -2.295, "energy_above_hull_meV_per_atom": 37, "cohesive_energy_eV_per_atom": 5.44, "band_gap_eV": 3.78, "gap_is_direct": false, "least_direct_gap_eV": 4.03, "density_g_per_cm3": 2.63, "volume_Å3_per_atom": 19.46, "magnetic_order": "none", "dimensions_of_bonding": 3, "is_polar": false, "nearest_neighbours_Å": {"V–O": 1.7, "Ga–O": 1.82}, "neighbours": {"Ga": "4 O at 1.82 Å [GaO₄ tetrahedron]", "V": "4 O at 1.70 Å [VO₄ tetrahedron]", "O": "1 V at 1.70 Å and 1 Ga at 1.82 Å (V–O–Ga 145°)"}, "shortest_distances_of_other_pairs_Å": {"Ga–V": 3.36}, "lowest_mixture_of_other_formulas": [{"formula": "GaV3O9", "space_group": "C2/c", "share_of_atoms": 0.722, "formation_energy_eV_per_atom": -2.405, "structure_is_from": "Alexandria"}, {"formula": "Ga2O3", "space_group": "C2/m", "share_of_atoms": 0.278, "formation_energy_eV_per_atom": -2.087, "structure_is_from": "the Materials Project"}], "energy_above_that_mixture_meV_per_atom": 22}, "structure": {"cell": {"a": 5.391, "c": 8.034}, "sites": [["Ga", "2a", 0, 0, 0], ["V", "2c", 0, 0.5, 0.25], ["O", "8g", 0.0981, 0.2597, 0.1292]], "relaxed_in": "r²SCAN", "before_relaxation": {"source": "a calculated one, made by putting other elements into a structure from the Materials Project or the Crystallography Open Database and relaxing it with the learned potential PET-OMat", "space_group": "I-4", "cell": {"a": 5.557, "c": 8.119}, "sites": [["Ga", "2a", 0, 0, 0], ["V", "2c", 0, 0.5, 0.25], ["O", "8g", 0.0885, 0.2587, 0.1284]]}}, "notes_on_the_results": {"notes": ["Through its 4 O, Ga shares corners with 4 V. Through its 4 O, V shares corners with 4 Ga.", "The crystal lies 37 meV per atom above another structure of this formula, one built by analogy with a form of InVO₄, in space group Cmcm. That structure has a formation energy of −2.331 eV per atom and 11.4 Å³ per atom, and is listed with 12 atoms in its primitive cell. On its own mesh of k-points, that structure's gap is 3.6 eV in r²SCAN.", "No moments survive from a start with parallel spins.", "The band gap is indirect, from Γ to the zone-boundary point k = (0, 0, 1). The least direct gap lies at a point near k = (0.11, 0.14, 0.99). Here k is in the reciprocal axes of the conventional cell."]}, "run_times": {"relaxation_and_ground_state": ["r²SCAN single point, 2 runs (6 atoms): 11 s (300 k-points) and 12 s (4×4×4 k-mesh, spin-polarised) on 4 vCPUs.", "r²SCAN relaxation (6 atoms, 4×4×4 k-mesh, 7 steps): 11 s on 4 vCPUs (AMD EPYC 7R43).", "r²SCAN single point with band energies, 3 runs (6 atoms, 75 k-points): from 7 s (bands at 15 k-points) to 27 s (bands at 80 k-points) on 4 vCPUs, summing to 44 s.", "Together these used 5.2 vCPU-minutes."]}}